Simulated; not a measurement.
{"formula": "BaMgAuSn2", "space_group": "I-4m2", "property": "orbital make-up of the electronic states", "method": {"name": "r²SCAN, with Löwdin's projections of the states", "program": "our DFT code", "known_error": "In our tests on 61 crystals, our DFT code and VASP agreed within 0.05 eV on a centre and 1 point on a share nine times in ten, but another choice of orbitals often changes a share by 10 to 60% of itself, and typically moves a centre by 0.1 eV, or by 0.3 for an early metal's d and 0.7 for a metal's p."}, "notes": ["Our DFT code projects the states on free atoms' orbitals, made orthogonal by Löwdin's method, and our own script averages over energy, so counts and shares are approximate.", "A shell's centre is the mean energy of the middle 80% of its filled states, over all its element's atoms, and its marks are the means around their 10% and 90% points. Its count includes its share of the bonds, so a formally empty shell has one too.", "Energies are from the Fermi level, and states are counted down to −12 eV, or −17 for Ba 5p, Sn 5s and Sn 5p. A shell may have gaps between its marks, so its centre is a mean and needn't be a level. Weight in a distant band can pull a mark far out, and the centre too.", "Densities of states are of both spins, and are converged to about 5%, except beside narrow peaks and in dips. Those at the Fermi level are averaged over about 0.1 eV, so beside a steep edge they take in its tail.", "The rest of the states lies in shells that aren't named, such as most elements' outer s, or in no orbital, as between the atoms. Most metals' empty p shells aren't projected on, so their neighbours' counts and shares take in part of that weight.", "The empty d shell of Ba is projected on for the shares, and not for the counts.", "The d shell of Ba is wide enough to take in part of the neighbours' states, so its weight at the Fermi level can be too high.", "These states are calculated without spin–orbit coupling, which would split Au 5d, Ba 5p and Sn 5p."], "structure": {"cell": {"a": 4.759, "c": 12.123}, "sites": [["Ba", "2a", 0, 0, 0], ["Mg", "2c", 0, 0.5, 0.25], ["Au", "2d", 0, 0.5, 0.75], ["Sn", "4e", 0, 0, 0.3802]], "relaxed_in": "r²SCAN", "starting_structure": "a calculated one from the Alexandria database"}, "values": {"filled_shells": {"Ba 5p": {"electrons_per_atom": 6.0, "centre_eV": -13.81, "lower_mark_eV": -13.9, "upper_mark_eV": -13.5}, "Au 5d": {"electrons_per_atom": 9.7, "centre_eV": -4.59, "lower_mark_eV": -5.1, "upper_mark_eV": -3.4}, "Sn 5s": {"electrons_per_atom": 1.6, "centre_eV": -7.44, "lower_mark_eV": -8.9, "upper_mark_eV": -2.7}, "Sn 5p": {"electrons_per_atom": 3.6, "centre_eV": -2.38, "lower_mark_eV": -5.6, "upper_mark_eV": -0.6}}, "states_at_the_fermi_level_per_eV_per_atom": 0.25, "mean_states_per_eV_per_atom_in_ranges_from_the_fermi_level": {"−1.5 to 0 eV": 0.5, "−0.3 to 0 eV": 0.28, "0 to 0.3 eV": 0.26, "0 to 1.5 eV": 0.32}, "shares_at_the_fermi_level_percent": {"Sn 5p": 58, "Ba 5d": 22, "Au 5d": 6, "Sn 5s": 4, "the rest": 11}, "states_at_the_fermi_level_per_eV_per_atom_of_its_element": {"Ba 5d": 0.28, "Au 5d": 0.079, "Sn 5s": 0.023, "Sn 5p": 0.37}}, "ground_state": {"method": "r²SCAN", "program": "our DFT code", "energy_above_hull_meV_per_atom": 54, "magnetic_order": "none"}, "notes_on_the_results": {"notes": ["Within 1.5 eV of the Fermi level the density of states, per eV and atom and averaged over about 0.1 eV, is highest (0.88) at −1.30 eV. It stays above half of that from −1.88 to −0.73 eV, which reaches beyond those 1.5 eV. Within 1.5 eV of the Fermi level it is lowest (0.17) at +0.55 eV."]}, "run_times": {"this_property": ["Our DFT code, r²SCAN single point with density of states, 2 runs (5 atoms, 8×8×8 k-mesh, 15×15×15 k-mesh for the density of states): 48 to 84 s each on 4 vCPUs.", "Of these, the runs added for the analysis of the shells (methods run: r²SCAN) used 3.2 vCPU-minutes.", "Of these, the runs added for the analysis of the Fermi level (methods run: r²SCAN) used 5.6 vCPU-minutes.", "A calculation may also rest on runs that weren't added for it."]}}